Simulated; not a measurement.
{"formula": "MgPdAuGa", "space_group": "Pmmm", "property": "optical response and colour of a metal", "method": {"name": "r²SCAN", "program": "dft", "known_error": "In our tests on 21 metals, its reflectance near 633 nm missed the measured one by 4 percentage points in the median, but by 19 to 28 in copper, TiN and AuAl₂, and in an earlier test by 38 in VN."}, "notes": ["The spectrum is that of independent particles, without local fields or spin–orbit coupling. The free electrons' damping isn't calculated, but taken as 0.1 eV. The transitions between bands are smeared by 0.1 eV, and their lifetimes, which would smooth peaks and dips, are left out.", "A reflectance is a flat surface's at normal incidence, and the colour is that of its mirror reflection in daylight. They and ε are means over polarisations. The film is free-standing and has that mean ε, and the sunlight is AM1.5G. The sphere is far smaller than the wavelength, and a value for a range is a mean over photon energy.", "r²SCAN puts the filled d bands of Au too high, so any transitions from them begin too low, in a true metal by some tenths of an eV.", "The lowest plasmon is taken as the first energy at which ε₁ rises through zero with an ε₂ under 2, or under 5 if that zero is sharp. The strongest peak of energy loss can lie far higher. Over 8 eV ε₁ often grazes zero, so the plasmon can be many eV wide, and another zero could have counted. Its energy hasn't been tested against measurement."], "structure": {"cell": {"a": 3.44, "b": 4.28, "c": 4.313}, "sites": [["Mg", "1a", 0, 0, 0], ["Pd", "1d", 0.5, 0, 0.5], ["Au", "1f", 0.5, 0.5, 0], ["Ga", "1g", 0, 0.5, 0.5]], "relaxed_in": "r²SCAN", "starting_structure": "a calculated one from the Alexandria database"}, "values": {"unscreened_plasma_energy_of_free_electrons_eV": 8.1, "least_unscreened_plasma_energy_over_polarisations_eV": 7.49, "polarisation_of_plasmon_and_onset": "along a", "lowest_plasmon_eV": 11.14, "interband_onset_eV": null, "reflectance_percent": {"450 nm": 59, "550 nm": 66, "633 nm": 71, "650 nm": 72}, "permittivity_at_633_nm": {"ε1": -13, "ε2": 12}, "interband_ε2": {"0.5 eV": 45, "0.75 eV": 17, "1 eV": 10, "1.25 eV": 10, "1.5 eV": 13, "2 eV": 11, "3 eV": 6.7, "5 eV": 5.2}, "plasmonic_quality_−ε1/ε2_at_633_nm": 1.0, "colour_CIELAB": {"L*": 85, "a*": 0, "b*": 6, "C*": 6}, "sunlight_absorbed_by_an_opaque_piece_percent": 25, "daylight_through_a_10_nm_film_percent": 32, "width_of_hyperbolic_range_eV": 0.0, "absorption_of_a_small_sphere_in_water_um2_per_um3": {"400 to 700 nm": 24, "700 to 1350 nm": 3.4}, "mean_interband_ε2_from_800_to_2500_nm": 16}, "ground_state": {"method": "r²SCAN", "program": "dft", "energy_above_hull_meV_per_atom": 99, "magnetic_order": "none"}, "notes_on_the_results": {"notes": ["The free electrons' plasma energy is 8.10 eV (8.7 along a, 7.5 along b and 8.1 along c). The plasmon is given for light polarised along a, where the crystal conducts best. With the transitions between bands, the lowest plasmon lies at 11.14 eV, where that polarisation's ε₁ rises through zero and ε₂, with the free electrons' part, is 1.9.", "Up to 8 eV, the mean ε₂ of the transitions between bands has local peaks of 14 at 1.6 eV and 8.5 at 3.8 eV. For light polarised along a, the ε₂ of the transitions between bands is already over 1 at 0.3 eV, the lowest energy that is looked at, so no onset is given. A clear window, in which it stays under 1 just above the plasmon, is looked for only where the plasmon lies under 5 eV.", "At 633 nm, depending on the polarisation, it reflects 73% along a, 69% along b and 70% along c, a contrast of 3 points by the unrounded values.", "The absorption of a small sphere of it in water has no strong, clear peak between 0.5 and 5 eV, but rises to 93 μm² per μm³ by 5 eV. The sphere's plasmon needs ε₁ near −3.5 and a small ε₂.", "From 3.27 eV to 3.71 eV, ε₁ is negative for one polarisation and positive for another. But to count as hyperbolic it has to be larger in size than ε₂ in both, and no such range is 0.05 eV wide. Within that stretch it comes nearest at 3.44 eV, where ε is −2.7 + 6.7i along a, 0.89 + 7.5i along b and −2.8 + 8.9i along c."]}, "run_times": {"this_property": ["r²SCAN single point with independent-particle optics (4 atoms, 882 k-points, 441-point k-mesh for the optics, 56 bands, k·p interpolation between the k-points): 68 s on 4 vCPUs (Intel Xeon)."]}}